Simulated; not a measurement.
{"formula": "BaSnAsO", "space_group": "P6_3mc", "property": "orbital make-up of the electronic states", "method": {"name": "r²SCAN+rVV10, with Löwdin's projections of the states", "program": "our DFT code", "known_error": "In our tests on 61 crystals, our DFT code and VASP agreed within 0.05 eV on a centre and 1 point on a share nine times in ten, but another choice of orbitals often changes a share by 10 to 60% of itself, and typically moves a centre by 0.1 eV, or by 0.3 for an early metal's d and 0.7 for a metal's p."}, "notes": ["Our DFT code projects the states on free atoms' orbitals, made orthogonal by Löwdin's method, and our own script averages over energy, so counts and shares are approximate.", "A shell's centre is the mean energy of the middle 80% of its filled states, over all its element's atoms, and its marks are the means around their 10% and 90% points. Its count includes its share of the bonds, so a formally empty shell has one too.", "What a shell has below the lowest energy that is counted, as in the 2s bands of N, O and F, is left out, so its count can be short.", "Energies are from the Fermi level, and states are counted down to −12 eV, or −17 for Ba 5p, Sn 5s and As 4s. A shell may have gaps between its marks, so its centre is a mean and needn't be a level. Weight in a distant band can pull a mark far out, and the centre too.", "Densities of states are of both spins, and are converged to about 5%, except beside narrow peaks and in dips. Those at the Fermi level are averaged over about 0.1 eV, so beside a steep edge they take in its tail.", "The rest of the states lies in shells that aren't named, such as most elements' outer s, or in no orbital, as between the atoms. Most metals' empty p shells aren't projected on, so their neighbours' counts and shares take in part of that weight.", "The empty d shell of Ba is projected on for the shares, and not for the counts.", "The d shell of Ba is wide enough to take in part of the neighbours' states, so its weight at the Fermi level can be too high.", "These states are calculated without spin–orbit coupling, which would split Ba 5p and Sn 5p."], "values": {"filled_shells": {"Ba 5p": {"electrons_per_atom": 5.9, "centre_eV": -13.53, "lower_mark_eV": -13.8, "upper_mark_eV": -12.9}, "Sn 5s": {"electrons_per_atom": 1.4, "centre_eV": -7.25, "lower_mark_eV": -11.3, "upper_mark_eV": -1.1}, "Sn 5p": {"electrons_per_atom": 1.9, "centre_eV": -4.3, "lower_mark_eV": -9.8, "upper_mark_eV": -1.0}, "As 4s": {"electrons_per_atom": 1.7, "centre_eV": -11.04, "lower_mark_eV": -12.6, "upper_mark_eV": -4.7}, "As 4p": {"electrons_per_atom": 3.9, "centre_eV": -3.15, "lower_mark_eV": -6.4, "upper_mark_eV": -1.5}, "O 2p": {"electrons_per_atom": 5.1, "centre_eV": -3.86, "lower_mark_eV": -5.4, "upper_mark_eV": -2.7}}, "states_at_the_fermi_level_per_eV_per_atom": 0.3, "mean_states_per_eV_per_atom_in_ranges_from_the_fermi_level": {"−1.5 to 0 eV": 0.16, "−0.3 to 0 eV": 0.35, "0 to 0.3 eV": 0.24, "0 to 1.5 eV": 0.16}, "shares_at_the_fermi_level_percent": {"As 4p": 30, "Sn 5p": 23, "Sn 5s": 19, "As 4s": 9, "Ba 5d": 8, "O 2p": 5, "the rest": 6}, "states_at_the_fermi_level_per_eV_per_atom_of_its_element": {"Ba 5d": 0.097, "Sn 5s": 0.22, "Sn 5p": 0.27, "As 4s": 0.1, "As 4p": 0.36, "O 2p": 0.054}}, "structure": {"cell": {"a": 4.556, "c": 11.643}, "sites": [["Ba", "2b", "1/3", "2/3", 0], ["Sn", "2a", 0, 0, 0.2345], ["As", "2b", "1/3", "2/3", 0.2922], ["O", "2a", 0, 0, 0.0607]], "relaxed_in": "r²SCAN+rVV10", "starting_structure": "a calculated one from the Alexandria database"}, "ground_state": {"method": "r²SCAN+rVV10", "program": "our DFT code", "energy_above_hull_meV_per_atom": 104, "magnetic_order": "none"}, "notes_on_the_results": {"notes": ["Within 1.5 eV of the Fermi level the density of states, per eV and atom and averaged over about 0.1 eV, is highest (0.36) at −0.10 eV. It stays above half of that from −0.58 to +0.38 eV. Within 1.5 eV of the Fermi level it is lowest (0.031) at the lower end of that range."]}, "run_times": {"this_property": ["Our DFT code, r²SCAN+rVV10 single point with density of states, 2 runs (8 atoms, 243 k-points, 1,734-point k-mesh for the density of states): 19 to 23 s each on 16 vCPUs (AMD EPYC).", "Of these, the runs added for the analysis of the shells (methods run: r²SCAN+rVV10) used 5.1 vCPU-minutes.", "Of these, the runs added for the analysis of the Fermi level (methods run: r²SCAN+rVV10) used 6.1 vCPU-minutes.", "A calculation may also rest on runs that weren't added for it."]}}